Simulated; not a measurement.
{"material": "amorphous Ta₆₉Si₂₃Al₈ oxide", "family": "amorphous high-κ oxides", "design": {"base": "Ta", "second": "Si", "second_percent": 23, "third": "Al", "third_percent": 8, "fourth": null, "fourth_percent": 0, "nitrogen": 0}, "nominal_atomic_percent": {"Al": 2.42, "O": 69.74, "Si": 6.96, "Ta": 20.88}, "method": "One cell of this glass, which learned potentials quenched from the melt and DFT then relaxed. One cell's values scatter about the glass's. Springs kept the hot anions from pairing. So fast a quench leaves more disorder than a real glass has, and the composition may really crystallise or unmix. VASP then calculated the cells in r²SCAN+rVV10 at one k-point, without spin. A cell counts as relaxed if no force is over 0.15 eV/Å. A learned potential proposes how the ions follow a strain or a field, and directions in which it slides are pinned. That can leave one cell's modulus a fifth too high. The moduli are Voigt's averages, an upper bound. Neighbours are counted within 1.32 times the cation's usual distance to its three nearest anions, and their means are over the cations. The mean bond length averages each kind of bond's median. The formation energy is from the elements' crystals and molecules, whose runs had their own cutoff and k-meshes, with no correction. The electrons' responses are plain r²SCAN's. The spectrum is of independent electrons on a finer mesh, with the empty bands raised by HSE06's shift. Tauc's line is fitted where α is 30,000 to 200,000 per cm, and no gap is given where it ends well below the cells' lowest transitions. The index is at 633 nm, from ε∞ in a finite field, with that spectrum's dispersion.", "check_against_measurements": {"summary": "Against measurements on dense films and bulk glasses of oxides and oxynitrides, this method's mean error, and its root-mean-square error in a change, were: density 1% low and 5% (45 cases); Young's modulus 18% low and 21% (29 cases); index 1% high and 3% (34 cases); dielectric constant κ 3% low and 37% (76 cases); Tauc gap 13% low and 23% (31 cases, and 1 with no value). Over amorphous materials of all sorts, they were 1% high and 2% for 50 bond lengths, and 1% high and 13% for 53 coordination numbers. No formation energy or thermal conductivity was compared.", "properties": {"density": {"bar": "met", "least_change_taken_as_resolved": "12%"}, "Young's modulus": {"bar": "missed, with an error in a change of 21% (23% among films), against a bar of 11% and 64% for predicting no change", "least_change_taken_as_resolved": "26%"}, "refractive index": {"bar": "missed, with an error in a change of 4.1% among films, against a bar of 3.5% and 19% for predicting no change", "least_change_taken_as_resolved": "7%"}, "dielectric constant κ": {"bar": "missed, with an error in a change of 37% (45% among films), against a bar of 15% and 90% for predicting no change", "least_change_taken_as_resolved": "57%"}, "Tauc gap": {"bar": "missed, with an error in a change of 23%, against a bar of 9% and 39% for predicting no change", "least_change_taken_as_resolved": "26%"}, "mean bond length": {"bar": "missed, with an error in a change of 2.7% among films, against a bar of 2% and 22% for predicting no change", "least_change_taken_as_resolved": "4%"}, "mean coordination number": {"bar": "missed, with an error in a change of 13% (15% among films), against a bar of 10% and 69% for predicting no change", "least_change_taken_as_resolved": "17%"}}}, "atoms_in_the_cell": {"Al": 2, "O": 72, "Si": 7, "Ta": 22}, "density_g_per_cm3": 5.977, "youngs_modulus_gpa": 73.598, "mean_coordination": 5.0, "mean_bond_length_angstrom": 1.873, "formation_energy_ev_per_atom": -3.013, "static_dielectric_constant": 10.775, "refractive_index": 1.893, "tauc_gap_ev": 4.978, "bulk_modulus_gpa": 43.839, "shear_modulus_gpa": 30.158, "electronic_dielectric_constant": 3.46, "hse06_gap_between_levels_at_gamma_ev": 4.942, "failures": [], "structure_from_the_learned_potential": {"cubic_cell_side_angstrom": 11.499, "positions_angstrom": {"Al": [[0.627, 10.857, 4.756], [10.518, 8.582, 10.813]], "O": [[10.619, 10.019, 5.033], [3.886, 7.956, 6.799], [1.968, 4.991, 7.355], [7.375, 4.875, 7.264], [10.646, 10.177, 11.406], [4.363, 0.095, 6.017], [3.007, 5.433, 2.546], [8.439, 8.004, 5.222], [8.974, 9.754, 7.347], [1.475, 2.95, 11.176], [10.478, 1.324, 7.521], [6.396, 3.995, 9.446], [9.697, 4.475, 3.095], [2.222, 0.544, 0.643], [2.252, 9.361, 10.985], [7.927, 7.202, 7.937], [4.69, 3.696, 7.349], [3.192, 10.197, 8.236], [11.183, 1.19, 0.289], [6.607, 4.957, 1.627], [7.935, 2.267, 2.832], [8.478, 6.774, 2.001], [0.465, 6.956, 7.161], [2.731, 7.626, 4.143], [4.683, 3.374, 3.302], [9.478, 0.549, 9.913], [3.546, 0.95, 3.331], [1.133, 5.474, 4.648], [9.845, 5.655, 5.997], [2.149, 2.929, 2.454], [5.524, 6.842, 3.113], [2.81, 7.244, 9.451], [6.64, 8.818, 1.15], [4.698, 6.589, 0.766], [4.705, 8.665, 10.759], [4.433, 11.363, 10.623], [0.098, 5.266, 9.611], [8.907, 0.306, 1.096], [6.263, 0.041, 1.199], [8.271, 2.354, 8.335], [0.65, 5.203, 1.829], [5.468, 6.485, 8.567], [6.065, 7.077, 6.017], [0.11, 3.424, 6.427], [0.222, 8.121, 9.615], [2.345, 5.734, 11.316], [9.009, 8.482, 9.961], [4.07, 9.981, 1.622], [10.086, 4.637, 0.278], [6.867, 2.621, 5.736], [4.068, 5.596, 5.279], [6.988, 10.186, 10.072], [9.585, 2.477, 5.225], [7.538, 5.097, 4.634], [8.298, 10.508, 3.57], [1.361, 10.561, 3.164], [2.102, 7.731, 1.455], [8.984, 5.172, 9.469], [2.898, 2.871, 5.094], [4.706, 9.282, 4.827], [11.183, 7.113, 3.059], [7.505, 11.133, 5.973], [7.091, 6.592, 10.92], [6.197, 0.662, 3.866], [1.903, 10.127, 5.737], [0.3, 0.996, 5.234], [1.494, 0.631, 9.788], [4.022, 3.863, 0.68], [5.895, 1.3, 7.692], [10.436, 2.971, 9.656], [10.613, 7.268, 0.438], [6.035, 9.022, 7.849]], "Si": [[10.909, 1.992, 6.096], [10.262, 4.497, 10.18], [10.003, 0.127, 11.421], [3.281, 2.551, 3.53], [1.146, 1.378, 11.202], [9.674, 1.775, 8.868], [5.36, 7.614, 7.446]], "Ta": [[4.807, 4.821, 2.039], [7.879, 9.09, 8.665], [3.347, 4.274, 6.288], [7.555, 0.393, 2.47], [3.577, 9.934, 6.352], [2.818, 11.152, 2.189], [0.224, 5.305, 6.183], [5.741, 10.095, 11.465], [2.828, 10.756, 9.966], [8.518, 3.518, 4.08], [1.529, 6.728, 2.949], [4.566, 7.414, 4.606], [7.158, 5.685, 9.241], [6.598, 3.005, 7.749], [8.833, 9.821, 5.316], [6.771, 6.94, 1.252], [6.135, 0.811, 5.735], [2.084, 4.226, 0.926], [8.015, 6.257, 6.051], [3.223, 7.533, 11.368], [10.239, 5.992, 1.7], [1.095, 6.707, 8.924]]}}, "structure_relaxed_by_dft": {"cubic_cell_side_angstrom": 11.436, "positions_angstrom": {"Al": [[0.629, 10.812, 4.684], [10.53, 8.472, 10.782]], "O": [[10.541, 10.013, 4.948], [3.849, 7.907, 6.746], [2.028, 4.987, 7.43], [7.343, 4.801, 7.265], [10.659, 10.054, 11.412], [4.253, 0.133, 5.937], [2.967, 5.447, 2.464], [8.408, 7.912, 5.163], [8.956, 9.708, 7.266], [1.392, 2.995, 11.101], [10.486, 1.281, 7.504], [6.333, 3.93, 9.435], [9.623, 4.442, 3.155], [2.246, 0.599, 0.56], [2.247, 9.416, 10.931], [7.901, 7.132, 7.905], [4.692, 3.643, 7.238], [3.169, 10.193, 8.166], [11.115, 1.151, 0.323], [6.557, 4.948, 1.489], [7.913, 2.243, 2.84], [8.374, 6.746, 2.069], [0.447, 6.863, 7.316], [2.754, 7.644, 4.092], [4.647, 3.349, 3.183], [9.471, 0.41, 9.845], [3.483, 0.943, 3.259], [1.17, 5.534, 4.715], [9.779, 5.564, 5.99], [2.115, 2.949, 2.362], [5.5, 6.779, 3.047], [2.955, 7.276, 9.367], [6.632, 8.859, 1.142], [4.645, 6.624, 0.708], [4.698, 8.719, 10.652], [4.45, 11.405, 10.504], [0.073, 5.105, 9.595], [8.829, 0.238, 1.066], [6.155, 0.157, 1.164], [8.222, 2.236, 8.302], [0.627, 5.215, 1.852], [5.421, 6.409, 8.522], [6.039, 7.023, 6.004], [0.202, 3.407, 6.466], [0.384, 7.924, 9.74], [2.164, 5.812, 11.094], [9.066, 8.455, 9.852], [4.052, 9.907, 1.579], [9.999, 4.534, 0.363], [6.874, 2.573, 5.709], [4.05, 5.573, 5.229], [7.024, 10.175, 10.002], [9.589, 2.442, 5.254], [7.443, 5.044, 4.629], [8.194, 10.43, 3.524], [1.31, 10.503, 3.077], [2.025, 7.716, 1.427], [8.907, 5.077, 9.488], [2.863, 2.884, 5.007], [4.767, 9.241, 4.829], [11.079, 7.083, 3.098], [7.381, 10.986, 5.923], [7.07, 6.653, 10.83], [6.118, 0.668, 3.83], [1.864, 10.006, 5.649], [0.394, 1.011, 5.211], [1.444, 0.706, 9.675], [3.946, 3.95, 0.574], [5.822, 1.253, 7.654], [10.331, 2.853, 9.692], [10.461, 7.177, 0.475], [6.014, 8.956, 7.84]], "Si": [[10.933, 1.982, 6.102], [10.182, 4.388, 10.198], [9.973, 0.047, 11.377], [3.235, 2.547, 3.45], [1.106, 1.414, 11.112], [9.634, 1.672, 8.836], [5.309, 7.564, 7.425]], "Ta": [[4.786, 4.837, 1.98], [7.881, 9.044, 8.605], [3.312, 4.255, 6.245], [7.48, 0.401, 2.435], [3.534, 9.88, 6.299], [2.777, 11.08, 2.108], [0.23, 5.31, 6.248], [5.74, 10.126, 11.36], [2.823, 10.803, 9.886], [8.458, 3.456, 4.15], [1.493, 6.737, 2.951], [4.566, 7.384, 4.568], [7.111, 5.632, 9.208], [6.56, 2.953, 7.748], [8.767, 9.741, 5.249], [6.724, 6.976, 1.23], [6.058, 0.785, 5.698], [2.043, 4.284, 0.875], [7.96, 6.204, 6.032], [3.198, 7.608, 11.275], [10.124, 5.922, 1.762], [1.249, 6.494, 9.044]]}}, "run_times": ["melt and quench on the learned potential PET-MAD-S 1.6 (with VASP's single points, to correct its pressure), 6 runs (96 to 103 atoms): 5,533 to 6,672 s each on 4 vCPUs (AMD EPYC).", "r²SCAN+rVV10 relaxation in VASP, 6 runs (96 to 103 atoms): 510 to 1,314 s each on 16 vCPUs (AMD EPYC, Intel Xeon).", "r²SCAN response to a field in VASP, 4 runs (96 to 103 atoms): 2,030 to 9,407 s each on 16 vCPUs (AMD EPYC).", "r²SCAN response to a field in VASP (again, by damped steps, as the Born charges had missed their sum rule), 2 runs (96 to 102 atoms): 2,034 to 5,039 s each on 16 vCPUs (AMD EPYC, Intel Xeon).", "r²SCAN+rVV10 force constants in VASP, 4 runs (96 to 103 atoms): 769 to 1,245 s each on 16 vCPUs (AMD EPYC).", "r²SCAN+rVV10 elastic constants in VASP, 6 runs (96 to 103 atoms): 838 to 1,380 s each on 16 vCPUs (AMD EPYC, Intel Xeon).", "HSE06 levels in VASP, 4 runs (96 to 103 atoms): 175 to 317 s each on 16 vCPUs (AMD EPYC, Intel Xeon).", "r²SCAN optical spectrum in VASP, 4 runs (96 to 103 atoms): 444 to 958 s each on 16 vCPUs (AMD EPYC, Intel Xeon)."]}